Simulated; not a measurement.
{"formula": "Pd2Pt3Cu3", "space_group": "C2/m", "property": "electric field gradients and quadrupole couplings", "method": {"name": "r²SCAN", "program": "our DFT code", "known_error": "These runs use's own PAW data, which differ from the ground state's."}, "notes": ["The gradients are for atoms at rest. Vzz is the tensor's principal value of largest size. A coupling is the size of eQVzz/h, for the isotope's tabulated quadrupole moment Q (Stone, IAEA, INDC(NDS)-0833, 2021). A site's number counts its element's sites in the structure's order.", "Spin–orbit coupling is left out, which can move the gradients at and beside Pt. In our tests it moved some heavy elements' by next to nothing, and Bi's in Bi₂Se₃ by over half.", "At Pd, Cu1 and Cu2, a coarser mesh of k-points may change the gradient by up to a quarter, or by 0.04 × 10²¹ V/m² where it is small."], "caution": "Some of these results are doubtful; see the notes after them.", "values": {"sites": {"Pd": {"Vzz_1e21_V_per_m2": 1.35, "asymmetry": 0.84, "isotope": "105Pd", "quadrupole_coupling_size_MHz": 21.6, "highest_NQR_line_MHz": 5.86}, "Pt1": {"Vzz_1e21_V_per_m2": -3.76, "asymmetry": 0.14, "Vzz_axis": "at 32° to its shortest bond (to Cu)"}, "Pt2": {"Vzz_1e21_V_per_m2": -3.6, "asymmetry": 0.63, "Vzz_axis": "along c"}, "Cu1": {"Vzz_1e21_V_per_m2": -1.49, "asymmetry": 0.52, "isotope": "63Cu", "quadrupole_coupling_size_MHz": 7.95, "highest_NQR_line_MHz": 4.15}, "Cu2": {"Vzz_1e21_V_per_m2": -0.99, "asymmetry": 0.27, "isotope": "63Cu", "quadrupole_coupling_size_MHz": 5.28, "highest_NQR_line_MHz": 2.67}}}, "structure": {"cell": {"a": 5.386, "b": 10.908, "c": 4.629, "beta": 124.86}, "sites": [["Pd", "4g", 0, 0.2513, 0], ["Pt", "2a", 0, 0, 0], ["Pt", "4h", 0, 0.3776, 0.5], ["Cu", "2b", 0, 0.5, 0], ["Cu", "4h", 0, 0.1242, 0.5]], "relaxed_in": "r²SCAN", "starting_structure": "a calculated one from the Alexandria database"}, "ground_state": {"method": "r²SCAN", "program": "our DFT code", "energy_above_hull_meV_per_atom": 34, "magnetic_order": "none"}, "notes_on_the_results": {"notes": ["At Pt2, a coarser mesh of k-points changes the gradient by 5%.", "By Löwdin's projections in our DFT code, Pt1's d orbitals hold 9.07 electrons, and dxy + dx²−y² − (dxz + dyz)/2 − dz² is −0.26, with z along the axis of Vzz; Pt2's d orbitals hold 9.06 electrons, and dxy + dx²−y² − (dxz + dyz)/2 − dz² is −0.13, with z along the axis of Vzz. These counts move charge from anions to cations, so they compare only between sites with like neighbours, and to about 0.03 electron. A positive imbalance makes Vzz more positive, but uneven p orbitals, which aren't counted, often outweigh it.", "The gradient at Pd, Pt1 and Pt2 is what is left of large parts that cancel. In our repeats of gradients over 0.3 × 10²¹ V/m² that passed our other checks, our DFT code's and VASP's sizes differed by over a quarter at 3 of 36 sites of Pd.", "We haven't compared a gradient at Pt1 and Pt2 with measurement, so the known error doesn't cover it.", "Where the asymmetry is near 1, Vzz's sign and axis say little."]}, "run_times": {"this_property": ["Our DFT code, r²SCAN single point with electric field gradients (8 atoms, 3,600 k-points): 3.0 min on 16 vCPUs (Intel Xeon).", "Our DFT code, r²SCAN single point with electric field gradients on a coarser k-mesh as a check (8 atoms, 1,728 k-points): 2.0 min on 4 vCPUs (Intel Xeon).", "Our DFT code, r²SCAN single point (8 atoms, 825 k-points): 22 s on 16 vCPUs (AMD EPYC).", "Together these used 63 vCPU-minutes."]}}